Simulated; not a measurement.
{"title": "A matched pair for the selective deposition of HfO₂: Hf(NMe₂)₄, with aniline as the inhibitor, on W(110) and on SiOCH", "precursor": "Hf(NMe₂)₄ [tetrakis(dimethylamido)hafnium]", "inhibitor": "aniline", "co-reactant": "H₂O [water]", "series": ["Selective deposition: Hf(NMe₂)₄ [tetrakis(dimethylamido)hafnium], after each inhibitor, on two surfaces. The first is bare W(110), and the second is methylated amorphous SiO₂ (a model of SiOCH), with 2.8 Si–CH₃ and 1.4 OH per nm²", "Selective deposition: Hf(NMe₂)₄ [tetrakis(dimethylamido)hafnium], after aniline, on two surfaces. The first is bare W(110), and the second is each member in turn"], "method": "Plane-wave PAW DFT, on periodic slabs. Learned potentials quenched any glass and proposed the poses and paths, and r²SCAN+rVV10 refined the lowest, so it gives the structures, bond lengths and charges. The other functionals' energies are single points on those structures, with hybrids only where the slab has a gap. A lower pose or path may exist, and only a few sorts of first reaction were searched. On a layer those were up to three sorts at what is left of the surface, and one attack on the inhibitor.", "known_errors": "Such calculations failed our test of whether they predict a measured selectivity. A kinetic rule, which we fixed beforehand, turned their energies into a call of growth on one surface, on the other, or with no selectivity. It was right for 22 of 50 published cases (44%), where always saying “no selectivity” is right for 25. Of the 25 selective cases it got 6 and had 3 backwards, and it called 9 of the other 25 selective. Where all the functionals agreed it was right for 19 of 38. On 24 further cases it got 11, as does that same guess. This tests the slabs, the energies and that rule together, and says nothing of any one energy's accuracy. The simpler comparisons of rates that are given here weren't tested themselves, and neither they nor the methods' agreement should be read as a forecast of whether or where a film grows. Each surface is one small, ideal patch, which is taken to stay as it is. A rate is that of the most reactive site that was found, however scarce, so a face with few such sites can seem as reactive as one with many. Steps, grain boundaries, dirt, later reactions, the precursor's decomposition in the gas and the growth of nuclei are left out, so a ratio of first steps' rates isn't a film's selectivity. This method's transition states missed our check against measurements: r²SCAN+rVV10 put 18 of 19, mostly of small molecules on silicon and metals, lower against the gas than experiments do, and was off by 0.38 eV on average (76% of their mean size, or 3.7 decades in a rate at 250 °C), and rev-vdW-DF2 by 0.30 eV (59%). A second check judged r²SCAN+rVV10's mean errors by pass marks that we fixed beforehand. Its measurements are mostly of small molecules, and its desorptions mostly of weakly bound ones, near 200 K. The 55 free-energy barriers to desorption from metals were 22% off, mostly too high, which passes, but is no better than guessing one value for all (rev-vdW-DF2 was 30% off, mostly too low, and misses). Without Au and Ag r²SCAN+rVV10's error is 32%, which would miss. The 31 on bare oxides and graphite were 18% off, which passes (rev-vdW-DF2 was 29% off, and misses). The 20 prefactors of desorption were 1.5 decades off, mostly too high, which only just passes, but is no better than guessing one value for all. The 16 free-energy barriers to a first reaction on metals were 26% off, mostly too low, which misses (rev-vdW-DF2 was 26% off, mostly too low, and misses). The 14 free-energy barriers to a layer's decomposition on metals were 51% off, mostly too high, which misses, and is no better than guessing one value for all (rev-vdW-DF2 was 50% off, and misses). The worst was four times too high, in a perfect layer that left its fragments no free site, and 3 more layers gave no value. The 10 chances that a precursor reacts at a collision were 4.2 decades off, too high in 8, which misses, and is no better than guessing one value for all (rev-vdW-DF2 was 4.0 decades off, too high in 8, and misses). About half of those references are our estimates from the dose that saturates a face, whereas the calculation is for its best site. The 12 chances that H₂ or CH₄ reacts at a collision with a metal were 1.6 decades off, too high in 12, which passes (rev-vdW-DF2 was 1.0 decades off, too high in 10, and passes). The 43 full layers' densities were 27% off, which misses. On metals the outcome was right for 42 of 43 molecules that react on heating, and 18 of 27 that leave whole, which misses. Another 5 of its slowest cases hadn't ended. No rate was checked for a precursor of Mo, Ru or Hf, on a native oxide, or for any precursor on a layer. The SiOCH slab may not be in its lowest form. ", "definitions": "Energies are electronic ones, in eV, with no zero-point term. A binding energy, a top and a reaction energy count from the surface and the molecule apart, and are negative where they lie lower. A reaction's top is its highest saddle, or what stands in for one, and its products may lie higher still. Its barrier is that top above the whole molecule's bound state, as it's given. No barrier was searched between that state and the gas or a path's start, so the desorption barrier is taken as the binding's size. A reaction's values are those of the site where its path was followed, and its product may lie lower at another. A table of the fastest reaction's rates takes each method's own fastest at each temperature. But on a layer each reaction's way in from the gas was followed too, and gives the top where it's the harder step. A layer's loss counts from the intact layer, with any co-reactant apart. It's that of one of the better-held molecules, so a weaker one may go sooner, and the last ones later. A method that has no value for it is given r²SCAN+rVV10's in the fates. Those and the uptakes are a freshly dosed layer's, before any co-reactant. A star marks what is bound to the surface, and ·H a molecule or ligand that has taken up a hydrogen.", "rates": {"about": "Rates are by transition-state theory, from each named method's energies on r²SCAN+rVV10's structures, with a value for each temperature. The spread is the range of the methods' logarithms. rev-vdW-DF2 and optB88-vdW are close kin, so their agreement shows little. Gases are ideal, with their translation, rigid rotation, symmetry number and spin. Calculated vibrations are r²SCAN+rVV10's harmonic ones, of the whole molecule and of the surface's light atoms that it engages. A small imaginary one counts as real, and any under 50 cm⁻¹ is raised to that. Estimated vibrations come from a rule of ours, which turns a gas's rigid motions into soft vibrations and is fitted to calculated ones, so their prefactors are only typical ones. On 919 calculated states, most of them outside that fit, it misses the free energy's thermal part by 12% on average (about 13-fold in a rate at 280 °C), and by far more with bulky ligands, so it's shifted to match a like calculated state where there is one. For a bulky precursor that is bonded or reacting on an insulator's layer, that shift instead comes from fits of ours to how tightly its structure is held, made on about 4,000 calculated states. With each face left out in turn, they miss those states' thermal part by 5% on average (about threefold in a rate at 250 °C). They're less sure in the most crowded states, and at a top that is no saddle. On a conductor's layer the same fits are used, and are less sure, since they were made on insulators. They're corrected there by half of their mean miss on the clean face, for that precursor or else for others. Every site is taken to cover 0.2 nm², to match the calculated one, to ignore its neighbours and to trap each molecule that strikes it while it's empty. Desorption follows from that by detailed balance. “At once” marks a constant over kT/h, about 10¹³ s⁻¹, where this theory fails and no spread is given. A reaction's rate is how fast an unreacted site is converted for good, if that were its only reaction. A product can fall back until its by-product leaves, or until a further step uses it up, which is assumed to take a second. Only the time that a site spends unreacted is counted, so a rate can exceed that step's. A reaction with no barrier, whose product lies below the bound molecule, is taken straight from the gas, with no wait as that molecule, so its rate is an upper limit. A layer's group that leaves as a molecule counts as lost only once it's in the gas. An H atom that splits off an arriving molecule on a metal is assumed not to return. The rate includes the wait for a molecule, so it can't exceed the collisions, and methods that all reach that limit may still differ on the barrier. Tunnelling, other conformers and a weakly bound molecule's free gliding are left out, so the spread isn't the whole error. These are single steps on an ideal face, and not rates of growth.", "celsius": [150, 250, 350], "pressures_Pa": {"precursor": 10, "inhibitor": 100, "co-reactant": 100}}, "surfaces": {"W(110)": {"is": "bare W(110)", "work_function_eV": {"r²SCAN+rVV10": 4.99}}, "SiOCH": {"is": "methylated amorphous SiO₂ (a model of SiOCH), with 2.8 Si–CH₃ and 1.4 OH per nm²", "note": "This is one patch of 1.5 nm² of one glass, whose sites differ from each other and from other patches'. It has strained small rings, and hollows about 5 Å deep. Its methyls are all on top, where a real low-k film also has them inside, and often pores.", "slab's_band_edges_from_the_vacuum_eV": {"r²SCAN+rVV10": {"highest_filled": -7.73, "lowest_empty": -1.43}, "HSE06-D3(BJ)": {"highest_filled": -8.57, "lowest_empty": -1.24}}}}, "precursor_on_the_clean_surfaces": {"W(110)": {"cell": "1.13 nm², 64 atoms before the gas, 3×3 k-points and 510 eV", "whole_molecule": {"held_by": "3 bonds between its Hf and the face's W and 3 bonds between its N and the face's W", "shortest_distances_Å": {"its Hf to the face's W": 2.97, "its N to the face's W": 2.3}, "its_most_stretched_bond": "Hf–N, by 7%", "bader_charge_of_the_bound_molecule_e": -0.37, "binding_energy_eV": {"r²SCAN+rVV10": -4.02, "rev-vdW-DF2": -3.41, "optB88-vdW": -3.36, "spread": "0.66 eV (16%)"}, "vibrations": "calculated", "desorption": {"log10_prefactor_per_second_at_250_C": 23.8, "log10_rate_constant_per_second": {"r²SCAN+rVV10": [-23.7, -14.6, -8.5], "rev-vdW-DF2": [-16.6, -8.8, -3.6], "optB88-vdW": [-15.9, -8.3, -3.2], "spread": [7.8, 6.3, 5.3]}}}, "fastest_reaction_by_r²SCAN+rVV10_at_250_C": {"equation": "Hf(NMe₂)₄ → C₈H₂₃HfN₄* + H*, by C–H scission", "sort": "scission of one of its C–H bonds", "lengths_at_its_top_Å": {"C–H, parting": 1.48}, "bader_charge_of_the_gas's_atoms_at_its_end_e": -1.24, "barrier_eV": {"r²SCAN+rVV10": 0.4, "rev-vdW-DF2": 0.37, "optB88-vdW": 0.44, "spread": "0.07 eV (18%)"}, "top_eV": {"r²SCAN+rVV10": -3.62, "rev-vdW-DF2": -3.04, "optB88-vdW": -2.92, "spread": "0.70 eV (19%)"}, "reaction_energy_eV": {"r²SCAN+rVV10": -4.89, "rev-vdW-DF2": -4.13, "optB88-vdW": -3.96, "spread": "0.93 eV (19%)"}, "vibrations": "calculated", "log10_prefactor_per_second_at_250_C": 13.2}, "log10_rate_of_the_fastest_reaction_per_site_per_second": {"r²SCAN+rVV10": [4.1, 4.1, 4.0], "rev-vdW-DF2": [4.1, 4.1, 4.0], "optB88-vdW": [4.1, 4.1, 4.0], "spread": [0.0, 0.0, 0.0]}, "other_reactions": [{"equation": "Hf(NMe₂)₄ → Hf(NMe₂)₃* + NMe₂*", "doubts": ["Some of these results are doubtful; see the notes after them."], "r²SCAN+rVV10": {"top_eV": -3.58, "reaction_energy_eV": -4.24}, "notes_on_the_results": {"doubts": ["At 250 °C its product mostly falls back.", "One of its bonds parts where no saddle was located, so its saddle is that of another stage."]}}]}, "SiOCH": {"cell": "1.45 nm², 109 atoms before the gas, 1×1 k-points and 540 eV", "whole_molecule": {"held_by": "1 bond between its Hf and the face's O and 1 bond between its N and the face's Si", "shortest_distances_Å": {"its Hf to the face's O": 2.18, "its N to the face's Si": 1.95}, "its_most_stretched_bond": "Hf–N, by 14%", "bader_charge_of_the_bound_molecule_e": 0.03, "binding_energy_eV": {"r²SCAN+rVV10": -1.24, "rev-vdW-DF2": -1.01, "optB88-vdW": -1.37, "HSE06-D3(BJ)": -1.23, "ωB97M-V": -1.37, "spread": "0.36 eV (29%)"}, "vibrations": "calculated", "desorption": {"log10_prefactor_per_second_at_250_C": 22.2, "log10_rate_constant_per_second": {"r²SCAN+rVV10": [9.4, 11.9, "at once"], "rev-vdW-DF2": [12.1, "at once", "at once"], "optB88-vdW": [7.8, 10.5, 12.4], "HSE06-D3(BJ)": [9.4, 11.9, "at once"], "ωB97M-V": [7.8, 10.6, 12.5], "spread": [4.3, null, null]}}}, "fastest_reaction_by_r²SCAN+rVV10_at_250_C": {"equation": "O–H* + Hf(NMe₂)₄ → O–Hf(NMe₂)₃* + HNMe₂", "doubts": ["Some of these results are doubtful; see the notes after them."], "sort": "exchange of its NMe₂ with the face's O–H", "reaction_energy_with_the_by_product_in_the_gas_eV": {"r²SCAN+rVV10": -1.59, "rev-vdW-DF2": -1.5, "optB88-vdW": -1.76, "HSE06-D3(BJ)": -1.75, "ωB97M-V": -1.67, "spread": "0.26 eV (16%)"}, "desorption_barrier_of_the_by_product_eV": {"r²SCAN+rVV10": 0.82, "rev-vdW-DF2": 0.71, "optB88-vdW": 0.85, "HSE06-D3(BJ)": 0.75, "ωB97M-V": 0.87, "spread": "0.16 eV (20%)"}, "vibrations": "calculated", "notes_on_the_results": {"doubts": ["No barrier was found on the path to its product, so its rate is an upper limit."]}}, "log10_rate_of_the_fastest_reaction_per_site_per_second": {"r²SCAN+rVV10": [4.1, 4.1, 4.0], "rev-vdW-DF2": [4.1, 4.1, 4.0], "optB88-vdW": [4.1, 4.1, 4.0], "HSE06-D3(BJ)": [4.1, 4.1, 4.0], "ωB97M-V": [4.1, 4.1, 4.0], "spread": [0.0, 0.0, 0.0]}}}, "inhibitor_on_the_clean_surfaces": {"W(110)": {"cell": "1.13 nm², 64 atoms before the gas, 3×3 k-points and 510 eV", "whole_molecule": {"held_by": "10 bonds between its C and the face's W and 1 bond between its N and the face's W", "shortest_distances_Å": {"its C to the face's W": 2.19, "its N to the face's W": 2.28}, "its_most_stretched_bond": "C–C, by 6%", "bader_charge_of_the_bound_molecule_e": -1.12, "binding_energy_eV": {"r²SCAN+rVV10": -3.68, "rev-vdW-DF2": -3.2, "optB88-vdW": -2.91, "spread": "0.77 eV (21%)"}, "vibrations": "calculated", "desorption": {"log10_prefactor_per_second_at_250_C": 19.5, "log10_rate_constant_per_second": {"r²SCAN+rVV10": [-24.6, -16.1, -10.4], "rev-vdW-DF2": [-18.8, -11.5, -6.5], "optB88-vdW": [-15.3, -8.7, -4.2], "spread": [9.3, 7.4, 6.2]}}}, "fastest_reaction_by_r²SCAN+rVV10_at_250_C": {"equation": "aniline → NHPh* + H*, by N–H scission", "doubts": ["Some of these results are doubtful; see the notes after them."], "sort": "scission of its N–H bond", "lengths_at_its_top_Å": {"N–H, parting": 1.38}, "bader_charge_of_the_gas's_atoms_at_its_end_e": -1.82, "barrier_eV": {"r²SCAN+rVV10": 0.92, "rev-vdW-DF2": 0.89, "optB88-vdW": 0.91, "spread": "0.03 eV (3%)"}, "top_eV": {"r²SCAN+rVV10": -2.77, "rev-vdW-DF2": -2.31, "optB88-vdW": -2.0, "spread": "0.77 eV (28%)"}, "vibrations": "calculated", "log10_prefactor_per_second_at_250_C": 13.5, "notes_on_the_results": {"doubts": ["By r²SCAN+rVV10 at 250 °C its H could return within a second, so its rate holds only if that H is carried off.", "Its reaction energy is that of a lower form of the product, to which no way was calculated."]}}, "log10_rate_of_the_fastest_reaction_per_site_per_second": {"r²SCAN+rVV10": [4.4, 5.3, 5.3], "rev-vdW-DF2": [4.8, 5.3, 5.3], "optB88-vdW": [4.5, 5.3, 5.3], "spread": [0.4, 0.0, 0.0]}, "other_reactions": [{"equation": "aniline → C₆H₆N* + H*, by C–H scission", "r²SCAN+rVV10": {"top_eV": -2.75}}]}, "SiOCH": {"cell": "1.45 nm², 109 atoms before the gas, 1×1 k-points and 540 eV", "whole_molecule": {"held_by": "1 hydrogen bond between its N and the face's H and 1 hydrogen bond between its H and the face's O", "shortest_distances_Å": {"its N to the face's H": 1.87, "its H to the face's O": 2.24}, "bader_charge_of_the_bound_molecule_e": 0.06, "binding_energy_eV": {"r²SCAN+rVV10": -0.93, "rev-vdW-DF2": -0.91, "optB88-vdW": -1.13, "HSE06-D3(BJ)": -1.05, "ωB97M-V": -0.98, "spread": "0.22 eV (24%)"}, "vibrations": "calculated", "desorption": {"log10_prefactor_per_second_at_250_C": 17.6, "log10_rate_constant_per_second": {"r²SCAN+rVV10": [7.8, 9.7, 10.9], "rev-vdW-DF2": [8.1, 9.9, 11.1], "optB88-vdW": [5.4, 7.8, 9.3], "HSE06-D3(BJ)": [6.3, 8.5, 9.9], "ωB97M-V": [7.2, 9.2, 10.5], "spread": [2.7, 2.1, 1.8]}}}, "fastest_reaction_by_r²SCAN+rVV10_at_250_C": {"equation": "aniline → NHPh* + H*, by N–H scission, opening one of the face's Si–O bonds", "doubts": ["Some of these results are doubtful; see the notes after them."], "sort": "scission of its N–H bond", "lengths_at_its_top_Å": {"N–H, parting": 1.48, "O–Si, parting": 1.95, "H–O, forming": 1.08, "N–Si, forming": 1.84}, "bader_charge_of_the_gas's_atoms_at_its_end_e": -0.11, "barrier_eV": {"r²SCAN+rVV10": 1.51, "rev-vdW-DF2": 1.56, "optB88-vdW": 1.6, "HSE06-D3(BJ)": 1.48, "ωB97M-V": 1.52, "spread": "0.12 eV (8%)"}, "top_eV": {"r²SCAN+rVV10": 0.58, "rev-vdW-DF2": 0.65, "optB88-vdW": 0.48, "HSE06-D3(BJ)": 0.43, "ωB97M-V": 0.53, "spread": "0.22 eV (38%)"}, "vibrations": "calculated", "log10_prefactor_per_second_at_250_C": 12.2, "notes_on_the_results": {"doubts": ["By r²SCAN+rVV10 at 250 °C its product mostly falls back, so its rate rests on the assumed further step, and would be higher if that is quicker."]}}, "log10_rate_of_the_fastest_reaction_per_site_per_second": {"r²SCAN+rVV10": [-7.3, -8.1, -7.2], "rev-vdW-DF2": [-9.6, -8.7, -7.4], "optB88-vdW": [-7.5, -7.0, -5.9], "HSE06-D3(BJ)": [-6.1, -7.3, -6.7], "ωB97M-V": [-6.7, -7.5, -7.1], "spread": [3.5, 1.7, 1.5]}, "other_reactions": [{"equation": "OH* + aniline → NHPh* + H₂O", "r²SCAN+rVV10": {"top_eV": 0.83, "reaction_energy_with_the_by_product_in_the_gas_eV": 0.24}}]}}, "inhibitor_layers": {"W(110)": {"form": "a layer of C₆H₆N from aniline, held by N–W and C–W bonds (aniline → C₆H₆N* + ½ H₂)", "molecules_in_the_cell": 4, "molecules_per_nm2": 2.7, "height_Å": 3.5, "bonds_to_the_face": {"N–W": {"for_each_molecule": 2.0, "mean_Å": 2.21}, "C–W": {"for_each_molecule": 6.0, "mean_Å": 2.4}}, "share_of_the_face_hidden_from_above": 0.9, "widest_opening_from_above_Å": 1.9, "widest_opening_with_one_missing_Å": 4.2, "energy_of_adding_the_first_eV": {"r²SCAN+rVV10": -3.16, "rev-vdW-DF2": -2.84, "optB88-vdW": -2.62, "spread": "0.54 eV (17%)"}, "loss_by_H₂O": {"equation": "C₆H₆N* + H₂O → aniline + OH*", "doubts": ["Some of these results are doubtful; see the notes after them."], "note": "In r²SCAN+rVV10 its top is crossed far faster than this, and the rate is set by the escape of what leaves.", "vibrations": "calculated", "notes_on_the_results": {"doubts": ["The layer is crowded, in that its weakest molecule gains 1.6 eV less than a lone one in r²SCAN+rVV10. Any one molecule's loss can relieve that, so a fast loss may only thin the layer."]}}}, "SiOCH": {"form": "a layer of C₆H₆N and H from aniline, held by N–Si bonds, in which each molecule has opened one of the face's own bonds (aniline → C₆H₆N* + H*)", "doubts": ["Some of these results are doubtful; see the notes after them."], "height_Å": 5.3, "bonds_to_the_face": {"N–Si": {"for_each_molecule": 1.0, "mean_Å": 1.73}}, "hydrogen_bonds": {"the face's O–H to its N": {"for_each_molecule": 0.2, "mean_Å": 1.81}}, "share_of_the_face_hidden_from_above": 0.88, "widest_opening_from_above_Å": 2.2, "widest_opening_with_one_missing_Å": 3.1, "face's_protons_left_in_the_cell": {"O–H": 8}, "energy_of_adding_the_first_eV": {"r²SCAN+rVV10": -0.95, "rev-vdW-DF2": -0.88, "optB88-vdW": -1.04, "HSE06-D3(BJ)": -1.04, "ωB97M-V": -0.98, "spread": "0.16 eV (17%)"}, "notes_on_the_results": {"doubts": ["By r²SCAN+rVV10 this form wouldn't be taken up in 100 s at 100 Pa and then stay for a second, between 100 and 300 °C, so the layer may not form.", "Its first molecule's energy is -0.95 eV in r²SCAN+rVV10, where the separate calculation of its reactions on the clean face gave -0.54, at another site or in another pose or cell.", "The layer with a hole lies 0.5 eV above the best packing of as many molecules, and one of its face's atoms is 3.3 Å from its place on the clean face. So the hole may be more reactive than a site that was never filled."]}}}, "precursor_on_a_full_layer": {"W(110)": {"cell": "1.48 nm², with 136 atoms in the slab and its layer, 2×2 k-points and a cutoff of 510 eV", "whole_molecule": {"held_by": "no bond or hydrogen bond, going by distances", "shortest_distances_Å": {"its H to an inhibitor's H": 2.1}, "height_of_its_Hf_above_the_undisturbed_layer's_highest_heavy_atom_Å": 1.7, "bader_charge_of_the_bound_molecule_e": -0.01, "binding_energy_eV": {"r²SCAN+rVV10": -0.97, "rev-vdW-DF2": -0.82, "optB88-vdW": -1.12, "spread": "0.30 eV (31%)"}, "vibrations": "estimated", "desorption": {"log10_prefactor_per_second_at_250_C": 19.1, "log10_rate_constant_per_second": {"r²SCAN+rVV10": [8.8, 10.8, 12.1], "rev-vdW-DF2": [10.6, 12.3, "at once"], "optB88-vdW": [7.1, 9.4, 11.0], "spread": [3.5, 2.9, null]}}}, "fastest_reaction_by_r²SCAN+rVV10_at_250_C": {"equation": "Hf(NMe₂)₄ → C₈H₂₃HfN₄* + H*, by C–H scission", "doubts": ["Some of these results are doubtful; see the notes after them."], "sort": "scission of one of its C–H bonds", "lengths_at_its_top_Å": {"C–H, parting": 1.63}, "barrier_eV": {"r²SCAN+rVV10": 1.0, "rev-vdW-DF2": 1.15, "optB88-vdW": 1.25, "spread": "0.25 eV (25%)"}, "top_eV": {"r²SCAN+rVV10": 0.03, "rev-vdW-DF2": 0.33, "optB88-vdW": 0.13, "spread": "0.30 eV"}, "reaction_energy_eV": {"r²SCAN+rVV10": -0.86, "rev-vdW-DF2": -0.47, "optB88-vdW": -0.64, "spread": "0.39 eV (45%)"}, "vibrations": "estimated", "log10_prefactor_per_second_at_250_C": 11.6, "notes_on_the_results": {"doubts": ["By r²SCAN+rVV10 at 250 °C its H could return within a second, so its rate holds only if that H is carried off.", "Its saddle wasn't followed down to the reactants and the products.", "The search moved inhibitors by up to 1.9 Å across the face, and the energies include that. No barrier to those moves was calculated, so the layer may block more than this shows."]}}, "log10_rate_of_the_fastest_reaction_per_site_per_second": {"r²SCAN+rVV10": [-2.8, -3.0, -3.0], "rev-vdW-DF2": [-6.4, -5.9, -5.5], "optB88-vdW": [-4.0, -4.0, -3.9], "spread": [3.6, 2.9, 2.5]}, "other_reactions": [{"equation": "Hf(NMe₂)₄ → Hf(NMe₂)₃* + NMe₂*", "doubts": ["Some of these results are doubtful; see the notes after them."], "r²SCAN+rVV10": {"top_eV": 0.53, "reaction_energy_eV": -0.54}, "notes_on_the_results": {"doubts": ["At 250 °C its product mostly falls back.", "The search moved inhibitors by up to 2.3 Å across the face, and the energies include that. No barrier to those moves was calculated, so the layer may block more than this shows."]}}, {"equation": "[C₆H₅N]H* + Hf(NMe₂)₄ → [C₆H₅N]Hf(NMe₂)₃* + HNMe₂, where the inhibitor's group is in square brackets", "r²SCAN+rVV10": {"reaction_energy_with_the_by_product_in_the_gas_eV": -0.62}}]}, "SiOCH": "It wasn't calculated, since this layer isn't shown to stay at any of these temperatures, by any of the methods."}, "precursor_on_a_layer_with_one_molecule_missing": {"W(110)": {"cell": "1.48 nm², with 123 atoms in the slab and its layer, 2×2 k-points and a cutoff of 510 eV", "whole_molecule": {"held_by": "hydrogen bonding of its N to an inhibitor's H", "shortest_distances_Å": {"its N to an inhibitor's H": 2.35}, "height_of_its_Hf_above_the_undisturbed_layer's_highest_heavy_atom_Å": 2.6, "bader_charge_of_the_bound_molecule_e": -0.05, "binding_energy_eV": {"r²SCAN+rVV10": -1.08, "rev-vdW-DF2": -0.88, "optB88-vdW": -1.17, "spread": "0.29 eV (27%)"}, "vibrations": "estimated", "desorption": {"log10_prefactor_per_second_at_250_C": 19.1, "log10_rate_constant_per_second": {"r²SCAN+rVV10": [7.6, 9.8, 11.3], "rev-vdW-DF2": [10.0, 11.7, 12.9], "optB88-vdW": [6.4, 8.9, 10.5], "spread": [3.6, 2.8, 2.4]}}}, "fastest_reaction_by_r²SCAN+rVV10_at_250_C": {"equation": "[C₆H₅N]H* + Hf(NMe₂)₄ → [C₆H₅N]Hf(NMe₂)₃* + HNMe₂, where the inhibitor's group is in square brackets", "sort": "an attack at the inhibitor's own N–H", "lengths_at_its_top_Å": {"N–H, parting": 1.43, "H–N, forming": 1.23, "Hf–N, forming": 3.92}, "barrier_eV": {"r²SCAN+rVV10": 0.61, "rev-vdW-DF2": 0.56, "optB88-vdW": 0.63, "spread": "0.07 eV (11%)"}, "top_eV": {"r²SCAN+rVV10": -0.47, "rev-vdW-DF2": -0.31, "optB88-vdW": -0.54, "spread": "0.23 eV (49%)"}, "reaction_energy_with_the_by_product_in_the_gas_eV": {"r²SCAN+rVV10": -1.25, "rev-vdW-DF2": -0.98, "optB88-vdW": -1.15, "spread": "0.27 eV (22%)"}, "desorption_barrier_of_the_by_product_eV": "The products lie under 0.1 eV higher apart than where the path ended, which may be a strained state.", "vibrations": "estimated", "log10_prefactor_per_second_at_250_C": 11.6}, "log10_rate_of_the_fastest_reaction_per_site_per_second": {"r²SCAN+rVV10": [2.6, 1.4, 0.6], "rev-vdW-DF2": [0.8, -0.1, -0.6], "optB88-vdW": [3.4, 2.1, 1.2], "spread": [2.6, 2.2, 1.8]}, "other_reactions": [{"equation": "Hf(NMe₂)₄ → C₈H₂₃HfN₄* + H*, by C–H scission", "r²SCAN+rVV10": {"top_eV": -0.4, "reaction_energy_eV": -1.73}}]}, "SiOCH": "It wasn't calculated, since this layer isn't shown to stay at any of these temperatures, by any of the methods."}, "comparison": {"about": "These are calculated steps on ideal slabs, and no forecast of whether or where a film grows, even where the methods agree. A rule that we built on such steps called 22 of 50 published cases of selective deposition rightly (44%), where always saying “no selectivity” gets 25. What follows comes from the same states as the rates above. The precursor's uptake is how often an empty site gains it for at least a second. Where the bound molecule stays that long, every collision is assumed to count, less any that a calculated saddle before that state turns back. Otherwise it's the collisions times the chance of its likeliest reaction that leaves its central atom there. It has a range where a product can fall back or carry that atom off, or where the whole molecule, if it ignored its neighbours, would fill most sites but leaves within a second, as the further step that uses that state up takes a second or no time. Where r²SCAN+rVV10 has a by-product leave within that second, its calculated exit is the further step, and gives no range. By our own criterion the inhibitor stays where a lone molecule takes the layer's form within 100 s at 100 Pa, and then can't return to the gas within a second. A form that loses an H to a metal, or an acidic one to a bare metallic nitride's N or a metal's adsorbed O (whose hop to the metal is assumed), stays instead unless it's over 0.2 eV uphill in free energy, with that H adsorbed or gone as H₂ at 0.1 Pa, and always where we lack the H's energy. The layer is then taken to be complete, unless heat removes one of its molecules, or takes one over the top of a scission on a metal (other than a β hydrogen's), within a second, which may only thin it, and the precursor then has no rate. Nor has it where a form that wouldn't last crosses such a top, or loses one of two fragments other than H, sooner than it returns to the gas. Otherwise, where no form stays the surface is taken to be clean, though a few molecules may still break there, and where only another form does, whose layer wasn't calculated, the precursor has no rate. A layer is full by our own cut-off on what a further molecule gains, and a missing molecule's site is as it was before the inhibitor came. Further bonds, cross-links and reactions of a molecule's leftover ligands are left out, and only a few sorts of loss were searched. A form that has given off a by-product is assumed not to return, though on a hydroxylated oxide it might, by taking a neighbouring OH's proton.", "the_inhibitor's_fate": {"W(110)": {"note": "These leave out its decomposition, which has no calculated rate.", "r²SCAN+rVV10": ["stays unless it decomposes", "stays unless it decomposes", "stays unless it decomposes"], "rev-vdW-DF2": ["stays unless it decomposes", "stays unless it decomposes", "stays unless it decomposes"], "optB88-vdW": ["stays unless it decomposes", "stays unless it decomposes", "stays unless it decomposes"]}, "SiOCH": {"r²SCAN+rVV10": ["doesn't stay by the paths that were found", "doesn't stay by the paths that were found", "doesn't stay"], "rev-vdW-DF2": ["doesn't stay by the paths that were found", "doesn't stay by the paths that were found", "doesn't stay"], "optB88-vdW": ["doesn't stay by the paths that were found", "doesn't stay by the paths that were found", "doesn't stay"], "HSE06-D3(BJ)": ["doesn't stay by the paths that were found", "doesn't stay by the paths that were found", "doesn't stay"], "ωB97M-V": ["doesn't stay by the paths that were found", "doesn't stay by the paths that were found", "doesn't stay"]}}, "log10_of_the_precursor's_uptake_on_W(110)_over_that_on_SiOCH": {"without the inhibitor": {"r²SCAN+rVV10": [0.0, 0.0, 0.0], "rev-vdW-DF2": [0.0, 0.0, 0.0], "optB88-vdW": [0.0, 0.0, 0.0], "spread": [0.0, 0.0, 0.0]}}, "at_250_C": {"the inhibitor": "By r²SCAN+rVV10, on W(110) the inhibitor stays unless it decomposes, and on SiOCH it doesn't stay by the paths that were found. On W(110) no rate is given for the layer's loss by heat. ", "without the inhibitor": "By r²SCAN+rVV10, on W(110) the precursor binds by 4.0 eV and stays, and is assumed to be taken up at every collision, which is an upper limit, as any barrier on its way in is left out. On SiOCH the precursor is taken up by reacting (O–H* + Hf(NMe₂)₄ → O–Hf(NMe₂)₃* + HNMe₂), at about 10^4 s⁻¹. On SiOCH DFT didn't search for a barrier on the way to that path's start, so the rate may be too high. Its calculated uptake is within tenfold on the two by all 3 methods. It's over 1 s⁻¹ on both by all 3 methods."}}, "run_times": {"about": "Measured hours of all the calculations that this pair draws on, most of which other records share. A card is a GPU.", "programs": ["dft", "dft", "PET-MAD-S 1.6.0", "simple-dftd3 1.7"], "r²SCAN+rVV10": {"core_hours": 1075.18}, "rev-vdW-DF2": {"core_hours": 135.84}, "optB88-vdW": {"core_hours": 148.32}, "HSE06-D3(BJ)": {"core_hours": 0.19, "card_hours": 0.09}, "ωB97M-V": {"core_hours": 0.55, "card_hours": 0.19}, "searches, and other runs": {"core_hours": 500.24, "card_hours": 0.3}}}